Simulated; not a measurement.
{"property": "core-level binding energies and their shifts (XPS)", "surface": "amorphous Si₃N₄ with 4.3 NH₂ and 4.3 NH per nm²", "species": "ClF3 (chlorine trifluoride), after a reaction on the surface. It is split into ClF (with no bond to the surface) and 2 × F (bonded to the surface's Si). Within the adsorbate 2 Cl–F bonds opened. Within the slab 1 Si–N bond opened.", "structure_from": "r²SCAN+rVV10 in our DFT code relaxed it, after a search with a learned potential. That search was for the whole adsorbate and met this product on the way, so other products may lie lower, and the barrier to it wasn't calculated. In that functional it lies at -4.44 eV from the clean slab and the free adsorbate.", "series": ["Core levels of the products of the adsorption of fluorinating gases on amorphous Si₃N₄ with 4.3 NH₂ and 4.3 NH per nm², changing the gas", "Core levels of the products of the adsorption of the compounds MF3 on amorphous Si₃N₄ with 4.3 NH₂ and 4.3 NH per nm², changing the central atom M"], "slab": "The slab was cut from a glass that learned NEP potentials quenched from the melt, and that r²SCAN+rVV10 relaxed to zero stress. Its lower part is held, and the cut bonds there are capped with H. The learned PET-MAD-S 1.6 annealed both the glass and the slab's top, and r²SCAN+rVV10 then chose among several forms. Here its cell has 31 Si, 46 N, 28 H, Cl and 3 F in all, on 1.16 nm², which makes 0.86 of the added species per nm². This is one patch of 1.2 nm² of one glass, whose sites differ from each other and from other patches'. Its top has tetrahedra that share an edge, which may be unusually reactive. The clean face is metastable, as a rearranged form of a slab of 105 atoms lies about 2.9 eV lower in r²SCAN+rVV10.", "definition": "A binding energy is the energy that takes one electron out of that atom's core shell, with the other electrons relaxed and the nuclei held, as in the main line of an X-ray photoelectron spectrum (XPS). It counts from the clean face's vacuum level, with the substrate's own lines held where they are on the clean face, as spectra are aligned in practice. A measured spectrum counts from the sample's Fermi level, and so lies several eV lower, so it's the distances between the lines here, the substrate's included, that compare with one. A shift is this line less the other, so that a positive one is a higher binding energy. Its initial-state part is the change in the depth of the shell's Kohn–Sham level without a hole, and its final-state part is the rest, which is negative where the hole is better screened. Satellites, multiplets and vibrations are left out.", "method": "Plane-wave PAW DFT in VASP 6.6.1, in r²SCAN, HSE06 and PBEsol, all on that one structure, with a cutoff of 450 eV, real-space projectors, Gaussian smearing of 0.05 eV, the Γ point, and the Coulomb kernel cut off across the vacuum. The PAW files are Si_GW, N_GW, H, Cl_GW and F. Each energy is the difference of two self-consistent total energies, with and without the hole (ΔSCF). The hole is spherical and has no spin, and the rest of the core is frozen. The runs are spin-polarised, with the total moment held at 0 μB. The electron leaves the slab. Our own classical correction turns the thin slab, with a hole in every cell, into a thick solid with one hole. It treats the hole as a charge in a layered dielectric (after Komsa and Pasquarello, Phys. Rev. Lett. 110, 095505, 2013), whose permittivity is the slab's own answer to a field in r²SCAN. With a hole the bands' fillings are held, with few or no empty bands, so VASP's warnings of too few bands and of their order are expected. The energy is minimised until a step gains under 3 meV, or for at most 21 steps (twice, if those still gain over 30), in PBEsol from the ground state's orbitals, and then in each other functional from the last one's. That aims at the state which grows out of the ground state, though where the hole pulls an empty level down, electrons can drift into it. Charges are Bader's, from critic2, and count the hole's own. They're only a rough guide to a shift, since a hole makes its atom's basin swell, and the border between two atoms of one element moves easily. So a species' gain of Bader electrons overstates what the hole draws from the slab, most of all where its atom is bonded to the surface. A bond here is a distance within about 0.4 Å of the sum of two covalent radii.", "scale": "The calculation gives only differences, so each functional is made to match one measured line of each element, which no shift depends on: F 1s at 694.31 eV in HF gas (as given by Beach, 1985); Cl 2p3/2 at 207.39 eV in HCl gas (as given by Beach, 1985); Si 2p3/2 at 107.1 eV in SiH4 gas (our estimate from the 107.3 eV that Ozaki et al., 2016 give for Si 2p, which we take for the doublet's centre); N 1s at 405.52 eV in NH3 gas (as given by Jana and Herbert, 2023).", "known_errors": "Our lab check was on OH, water and small molecules on oxides, half of them on TiO₂. r²SCAN missed 14 measured shifts between two lines of one element in one sample by 0.30 eV on average, or 11% of their mean size (HSE06 by 0.31 eV and PBEsol by 0.29 eV), and by 1.1 at most, and had the right sign in 14 of the 14 of 0.2 eV or more. It missed 4 distances between lines of unlike elements by 0.34 eV on average, or 0.16% (HSE06 by 0.26 eV and PBEsol by 0.53 eV), and by 0.5 at most. That met our own marks. It had no case like this one, with such a species on this sort of substrate, so these values' errors may be larger. On the molecules by which we chose the PAW files, r²SCAN's shifts differed on average from those of all-electron PySCF, whose whole core relaxes, by 0.03 eV for F (3%; 8 molecules; 0.01 eV in the final-state part alone), 0.09 eV for Cl (3%; 7 molecules; 0.03 eV in the final-state part alone), 0.18 eV for Si (7%; 6 molecules; 0.11 eV in the final-state part alone) and 0.04 eV for N (1%; 8 molecules; 0.02 eV in the final-state part alone). In tests on a few insulators and semiconductors, a line moved by 0.03 eV on average and 0.16 at most with the holes twice as far apart, at the same coverage (21 holes, in PBEsol); by 0.03 eV on average and 0.10 at most with a thicker slab (9 holes, in PBEsol); by 0.01 eV on average and 0.08 at most with a finer k-mesh (15 holes, in PBEsol); by 0.03 eV on average and 0.13 at most with a cutoff of 600 eV and exact projectors (9 holes, in r²SCAN). Between our thin slabs of one compound, the distance of the substrate's own lines from each other varies by up to about 0.4 eV (0.7 in SrTiO₃). No shift of a surface species from a free molecule was checked against measurements, and such a one also has the error of the face's vacuum level. The lines are for this coverage, and include the field of the species in the other cells. In three PBEsol tests outside metals, a quarter of the coverage moved a line by 0.14 to 0.37 eV, or 14 to 27% of the species' change to the vacuum level. A line also depends on its structure: bonds 0.02 Å shorter moved one molecule's Hf 4f by 0.22 eV.", "substrate": {"about": "Its own lines are of a hole on one atom near the clean slab's middle, which is only 5 Å under its outermost atoms, moved by their initial-state shifts to the mean of that element's atoms there.", "binding_energy_eV": {"Si 2p3/2": {"r²SCAN": 105.23, "HSE06": 105.27, "PBEsol": 105.11}, "N 1s": {"r²SCAN": 401.02, "HSE06": 401.07, "PBEsol": 401.17}}, "standard_deviation_of_those_atoms'_levels_in_r²SCAN_eV": {"Si": 0.29, "N": 0.36}, "electronic_permittivity_in_the_slab's_middle_in_r²SCAN": 5.0, "change_of_the_vacuum_level_from_the_clean_face's_in_r²SCAN_eV": 1.04}, "lines": [{"line": "F 1s", "atom": "F1", "which_is": "F, bonded to Si of the surface", "atoms_like_it_with_itself": 1, "bond_lengths_ang": {"surface Si": [1.69]}, "height_over_the_clean_face's_outermost_heavy_atom_ang": -0.1, "binding_energy_eV": {"r²SCAN": null, "HSE06": null, "PBEsol": null}}, {"line": "F 1s", "atom": "F2", "which_is": "F, bonded to Si of the surface", "atoms_like_it_with_itself": 1, "bond_lengths_ang": {"surface Si": [1.61]}, "hydrogen_bonds": ["accepted from N, 2.01 Å from the H"], "height_over_the_clean_face's_outermost_heavy_atom_ang": -1.1, "binding_energy_eV": {"r²SCAN": 689.82, "HSE06": 689.77, "PBEsol": 689.74}, "shifts": [{"from": "free ClF3's F bonded to Cl (the mean of 3 such atoms, at 693.16 eV in r²SCAN, which lie from 692.35 to 694.77)", "eV": {"r²SCAN": -3.34, "HSE06": -3.34, "PBEsol": -3.44}, "initial-state_part_in_r²SCAN_eV": -2.64, "final-state_part_in_r²SCAN_eV": -0.7}], "in_r²SCAN": {"bader_charge_without_and_with_the_hole_e": [-0.86, -0.05], "species'_gain_of_bader_electrons_with_the_hole": 0.17, "correction_for_the_hole's_images_already_included_eV": 2.24}}, {"line": "Cl 2p3/2", "atom": "Cl3", "which_is": "Cl in ClF (which has no bond to the surface), bonded to F", "atoms_like_it_with_itself": 1, "bond_lengths_ang": {"F": [1.67]}, "height_over_the_clean_face's_outermost_heavy_atom_ang": 1.3, "binding_energy_eV": {"r²SCAN": null, "HSE06": null, "PBEsol": null}}, {"line": "F 1s", "atom": "F4", "which_is": "F in ClF (which has no bond to the surface), bonded to Cl", "atoms_like_it_with_itself": 1, "bond_lengths_ang": {"Cl": [1.67]}, "height_over_the_clean_face's_outermost_heavy_atom_ang": 2.4, "binding_energy_eV": {"r²SCAN": null, "HSE06": null, "PBEsol": null}}, {"line": "Si 2p3/2", "atom": "Si5", "which_is": "surface Si bonded to 3 N, and to F of the species", "atoms_like_it_with_itself": 1, "bond_lengths_ang": {"N": [1.69, 1.74, 1.75], "species F": [1.61]}, "height_over_the_clean_face's_outermost_heavy_atom_ang": -2.5, "binding_energy_eV": {"HSE06": 105.9, "PBEsol": 105.6}, "shifts": [{"from": "the substrate's own line", "eV": {"HSE06": 0.63, "PBEsol": 0.49}, "initial-state_part_in_r²SCAN_eV": 0.35, "final-state_part_in_r²SCAN_eV": 0.23}], "in_r²SCAN": {"bader_charge_without_and_with_the_hole_e": [3.12, 3.15], "correction_for_the_hole's_images_already_included_eV": 2.13}}, {"line": "N 1s", "atom": "N6", "which_is": "surface N bonded to 2 Si", "atoms_like_it_with_itself": 1, "bond_lengths_ang": {"Si": [1.66, 1.66]}, "height_over_the_clean_face's_outermost_heavy_atom_ang": -5.4, "doubt": "The atom has a moment, so its measured line is split by the hole's spin, and this is only about the mean of those parts.", "binding_energy_eV": {"r²SCAN": null, "HSE06": null, "PBEsol": null}}, {"line": "Si 2p3/2", "atom": "Si7", "which_is": "surface Si bonded to 4 N, and to F of the species", "atoms_like_it_with_itself": 1, "bond_lengths_ang": {"N": [1.73, 1.77, 1.78, 2.04], "species F": [1.69]}, "height_over_the_clean_face's_outermost_heavy_atom_ang": -1.5, "binding_energy_eV": {"r²SCAN": null, "HSE06": null, "PBEsol": null}}], "agreement_of_the_functionals": {"shifts_whose_sign_they_agree_on": 2, "shifts_whose_sign_they_disagree_on": 0, "their_mean_span": "0.12 eV, or 6% of the shifts' mean size"}, "clean_face's_top_atoms'_binding_energies_in_r²SCAN_eV": ["N bonded to 2 H and Si, 1.0 Å deep: 402.50", "Si bonded to 4 N, 2.6 Å deep: 105.38", "N bonded to H and 2 Si, 2.2 Å deep: 401.38", "N bonded to 3 Si, 3.2 Å deep: 400.43", "N bonded to 3 Si, 3.0 Å deep: 401.13"], "structure": {"about": "In Å, with z along the outward normal. The atoms with lines are numbered, and the rest of the species and the slab's nearest atoms follow.", "cell_ang": [[10.728, 0.0, 0.0], [0.593, 10.854, 0.0], [0.0, 0.0, 22.0]], "atoms": ["F1 0.00 0.00 0.00", "F2 1.81 -2.12 -0.99", "Cl3 -0.42 -1.72 1.48", "F4 -0.75 -2.98 2.52", "Si5 1.45 -1.28 -2.31", "N6 2.03 -0.18 -5.24", "Si7 -0.88 0.36 -1.39", "Si 0.45 0.31 -5.12", "Si 3.56 0.02 -4.64", "N -0.20 -0.93 -2.40", "N -2.45 0.00 -0.74", "N 2.10 0.32 -2.11", "N 1.78 -2.46 -3.57", "N -0.22 2.00 -1.51", "H 3.52 -1.57 -0.10", "N -2.08 0.88 -2.95", "H 2.86 0.35 -1.43", "H -2.54 -0.49 0.14", "N 3.07 -2.26 -6.17", "Si -3.21 -0.24 -2.26", "N 4.17 -0.96 -0.58", "N 0.42 1.58 -3.94", "N 0.15 1.56 -6.25", "N 3.95 -1.31 -3.57", "Si 1.26 1.77 -2.47", "N 4.79 -0.29 -5.78", "N 4.00 1.65 -4.33", "H -1.02 -4.16 -0.07", "H -1.97 -2.94 -0.61", "Si 3.28 -2.64 -4.44", "N -0.74 -1.03 -5.14"]}, "run_times": ["the ground state of a slab in VASP, in PBEsol and then r²SCAN and then HSE06, with its answer to a field (109 atoms): 809 s on 16 vCPUs (Intel Xeon).", "a core hole of a slab in VASP, in PBEsol and then r²SCAN and then HSE06, 7 runs (109 atoms): 1,014 to 2,147 s each on 16 vCPUs (AMD EPYC, Intel Xeon).", "a core hole of a slab in VASP, in r²SCAN and then HSE06, 2 runs (109 atoms): 1,547 to 1,901 s each on 16 vCPUs (Intel Xeon)."]}